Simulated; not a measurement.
{"title": "On β-ZrF₄(-111), one Zr atom takes 3 CH₃ in exchange for the surface's halide", "sort": "ligand exchange", "process": "A model of a step in thermal atomic layer etching. Materials and reagents are varied systematically, so this pair needn't be a known or workable etch.", "surface": "β-ZrF₄(-111). The reacting atom is one of the top Zr atoms, chosen for its low coordination. It starts with 6 F as neighbours, of which 1 F is terminal.", "notation": "Each energy is that of its equation's right side less the left, so it's negative where energy is released. What isn't in square brackets is a gas.", "series": [{"series": "On fluorides and fluorinated surfaces, a metal atom takes 3 CH₃ in exchange for the surface's halide", "what_changes": "the surface", "here": "β-ZrF₄(-111)"}, {"series": "On surfaces of ZrF₄, a metal atom takes 3 CH₃ in exchange for the surface's halide", "what_changes": "the face or the site", "here": "β-ZrF₄(-111)"}, {"series": "On β-ZrF₄(-111), one Zr atom takes 3 of an anionic ligand in exchange for the surface's halide", "what_changes": "the ligand", "here": "CH₃"}, {"series": "On β-ZrF₄(-111), one Zr atom takes one CH₃ after another", "what_changes": "their number", "here": 3}], "method": {"slab": "The slab was cut from the crystal, at r²SCAN+rVV10's lattice, as a stoichiometric and nonpolar one whose ending the learned potential PET-MAD chose. Both its sides were relaxed in r²SCAN+rVV10 before its lowest atoms were held. For this record DFT relaxed all but the 40 held atoms of the slab's 135 (Zr₂₇F₁₀₈), in a periodic cell of 12.59 by 15.35 Å at 112° (1.80 nm²) that is 30 Å high.", "dft": "Plane-wave PAW DFT in our DFT code, with a cutoff of 570 eV (around which the plane waves fade out), the Γ point alone, Gaussian smearing of 0.02 eV and a dipole correction. Each gas is one molecule in a box, at the same cutoff. Structures were converged on r²SCAN+rVV10's own forces, to 0.03 eV/Å unless a doubt says otherwise, by our optimiser, in which a learned potential only chooses the next point. Each energy is then a single point with a search for lower electronic states, magnetic ones included. The values in HSE06-D3(BJ), rev-vdW-DF2, RPBE and ωB97M-V are such single points on r²SCAN+rVV10's structures, and not those methods' own minima or saddles. RPBE has no dispersion term, so can put a state that dispersion binds, as it does a large adsorbed molecule, far too high.", "search": "Each changed surface was searched with the potential PET-MAD-S 1.6, learned from r²SCAN without spin, with D3(BJ) added, in 432 to 480 relaxations from random starts, short hot dynamics, ligands placed anew and hops of anions. Only forms in which every ligand is whole and bonded to the reacting atom, and no other metal atom has moved by over 1.6 Å, were counted. Those counts include a deeper search, from new starts and with more moves of anions, for the surface with 2 CH₃ on its Zr atom and 2 F fewer, the surface with 3 CH₃ on its Zr atom and 3 F fewer and the surface without its Zr atom and 4 F. The vacancy was also searched without the limit on moves, which gained 0.1 eV at most. Molecules' shapes and spins were searched with the learned potential OrbMol-v2. DFT relaxed the lowest one or few of each, and its own lowest is given. A lower form may exist.", "crystal": "The bulk crystal is ZrF₄ in the space group C2/c, relaxed in r²SCAN+rVV10, with a 3×3×4 mesh of k-points."}, "known_errors": ["This sort missed our check against the temperatures at which chlorosilanes and TiCl₄ begin to etch fluoride powders, which tests only an order. Over 17 cases, the energy of an atom's whole removal from one flat face in r²SCAN+rVV10 put 28 of 38 like pairs (74%) in the measured order, where the mark was 75% and chance gives 50%. Those cases rest on seven slabs, and no other ligand or sort of surface was tested.", "A search with twice the effort and another seed led DFT to a form of one of the changed surfaces over 0.1 eV lower in 11 of 46 repeated cases (by up to 1.33 eV). Those repeats were made without any deeper search. On halides, slabs with 1.5 to 2.1 times the atoms changed 12 cases' energies by 0.076 eV on average (2.1% of their mean size), and by at most 0.22. VASP, on the same structures and where it found the same total moments, changed 26 cases' energies by 0.035 eV on average (1.3% of their mean size), and by at most 0.18. A finer k-mesh changed 24 cases' energies by 0.007 eV on average (0.2% of their mean size), and by at most 0.08.", "With two or more ligands on the atom, one search alone can miss a far lower form. ", "Molecules and crystals passed our check of the changes between like cases, against measured or tabulated enthalpies, which include the vibrations that these energies lack. r²SCAN+rVV10's mean errors, with their shares of the enthalpies' mean size, were 0.17 eV (5%) for 19 sublimations of halides, 0.10 eV (9%) for 13 gaseous dimers and adducts, 0.31 eV (33%) for 9 gas reactions that each exchange two to four F for Cl (half of it from InF₃ alone) and 0.33 eV (35%) for 4 reactions that form gaseous acetylacetonates. In the first two groups its values mostly lie above the enthalpies. On r²SCAN+rVV10's structures the four shares were 4, 8, 50 and 52% in HSE06-D3(BJ); 11, 10, 39 and 46% in rev-vdW-DF2; 43, 42, 41 and 53% in RPBE; 4, 5, 35 and 24% in ωB97M-V.", "Energies are electronic ones, extrapolated to no smearing, with no zero-point, thermal or entropy terms and no spin–orbit coupling. They hold for this slab and coverage, and the slab's size wasn't varied for this case.", "These are differences between minima. No barrier was calculated, nor any decomposition of the ligands, and each gas is the one written molecule, though some would condense or form larger ones."], "values": [{"quantity": "energy to take up the last ligand from its acid", "definition": "[the surface with 2 CH₃ on its Zr atom and 2 F fewer] + CH₄ → [the surface with 3 CH₃ on its Zr atom and 3 F fewer] + HF", "eV": {"r²SCAN+rVV10": 2.73, "HSE06-D3(BJ)": 2.64, "rev-vdW-DF2": 2.68, "RPBE": 2.87, "ωB97M-V": 2.69}, "agreement": "The 4 methods with dispersion agree on the sign, and span 0.09 eV, or 3% of r²SCAN+rVV10's value. RPBE, without dispersion, has the same sign as r²SCAN+rVV10."}, {"quantity": "energy for the atom to leave with its ligands", "definition": "[the surface with 3 CH₃ on its Zr atom and 3 F fewer] → [the surface without its Zr atom and 4 F] + ZrF(CH₃)₃", "eV": {"r²SCAN+rVV10": 2.0, "HSE06-D3(BJ)": 1.81, "rev-vdW-DF2": 1.34, "RPBE": -0.49, "ωB97M-V": 1.96}, "agreement": "The 4 methods with dispersion agree on the sign, and span 0.66 eV, or 33% of r²SCAN+rVV10's value. RPBE, without dispersion, has the opposite sign to r²SCAN+rVV10."}, {"quantity": "energy for the atom to leave as its plain halide", "definition": "[the starting surface] → [the surface without its Zr atom and 4 F] + ZrF₄", "eV": {"r²SCAN+rVV10": 2.75, "HSE06-D3(BJ)": 2.41, "rev-vdW-DF2": 2.02, "RPBE": 0.52, "ωB97M-V": 2.74}, "agreement": "The 4 methods with dispersion agree on the sign, and span 0.73 eV, or 27% of r²SCAN+rVV10's value. RPBE, without dispersion, has the same sign as r²SCAN+rVV10."}, {"quantity": "energy of the whole removal from this site", "definition": "[the starting surface] + 3 CH₄ → [the surface without its Zr atom and 4 F] + ZrF(CH₃)₃ + 3 HF", "eV": {"r²SCAN+rVV10": 10.18, "HSE06-D3(BJ)": 9.48, "rev-vdW-DF2": 9.31, "RPBE": 7.77, "ωB97M-V": 10.03}, "agreement": "The 4 methods with dispersion agree on the sign, and span 0.87 eV, or 9% of r²SCAN+rVV10's value. RPBE, without dispersion, has the same sign as r²SCAN+rVV10."}, {"quantity": "energy of the whole removal from the bulk crystal", "definition": "[one Zr atom's share of the bulk crystal] + 3 CH₄ → ZrF(CH₃)₃ + 3 HF", "eV": {"r²SCAN+rVV10": 10.03, "HSE06-D3(BJ)": 9.35, "rev-vdW-DF2": 9.18, "RPBE": 7.63, "ωB97M-V": 9.9}, "agreement": "The 4 methods with dispersion agree on the sign, and span 0.85 eV, or 8% of r²SCAN+rVV10's value. RPBE, without dispersion, has the same sign as r²SCAN+rVV10."}, {"quantity": "energy to take up the last ligand from another reagent", "definition": "[the surface with 2 CH₃ on its Zr atom and 2 F fewer] + Al(CH₃)₃ → [the surface with 3 CH₃ on its Zr atom and 3 F fewer] + AlF(CH₃)₂", "eV": {"r²SCAN+rVV10": 0.56, "HSE06-D3(BJ)": 0.6, "rev-vdW-DF2": 0.57, "RPBE": 0.81, "ωB97M-V": 0.57}, "agreement": "The 4 methods with dispersion agree on the sign, and span 0.04 eV, or 7% of r²SCAN+rVV10's value. RPBE, without dispersion, has the same sign as r²SCAN+rVV10."}, {"quantity": "energy of the whole removal from this site by that reagent", "definition": "[the starting surface] + 3 Al(CH₃)₃ → [the surface without its Zr atom and 4 F] + ZrF(CH₃)₃ + 3 AlF(CH₃)₂", "eV": {"r²SCAN+rVV10": 3.67, "HSE06-D3(BJ)": 3.37, "rev-vdW-DF2": 3.01, "RPBE": 1.59, "ωB97M-V": 3.68}, "agreement": "The 4 methods with dispersion agree on the sign, and span 0.67 eV, or 18% of r²SCAN+rVV10's value. RPBE, without dispersion, has the same sign as r²SCAN+rVV10."}], "notes": ["In the search for the surface with 2 CH₃ on its Zr atom and 2 F fewer, the learned potential met a form 3.16 eV below its own lowest, in which a ligand broke up or bonded to another atom than a metal's, and which DFT didn't calculate. That potential is unreliable where electrons pass to such a metal: it put a hydride on ZrF₄ 2.2 eV lower with its H moved to an F, which in r²SCAN+rVV10 is 2.7 eV higher.", "With 2 CH₃, a form with a ligand on a neighbouring atom may lie lower.", "In the search for the surface with 3 CH₃ on its Zr atom and 3 F fewer, the learned potential met a form 3.35 eV below its own lowest, in which a ligand broke up or bonded to another atom than a metal's, and which DFT didn't calculate. That potential is unreliable where electrons pass to such a metal: it put a hydride on ZrF₄ 2.2 eV lower with its H moved to an F, which in r²SCAN+rVV10 is 2.7 eV higher.", "With 3 CH₃, a form with a ligand on a neighbouring atom may lie lower.", "With 3 CH₃, a ligand is mainly bonded to a neighbouring Zr atom."], "states": {"about": "All of these are r²SCAN+rVV10's, unless a key names another method. An atom's number is its place in the cell, and a bonded neighbour is any atom within about 1.3 times the sum of the covalent radii. A slab's gap and edges are those of the whole thin slab at its k-points, surface states and underside included, so they aren't the material's own. Where a molecule has no bound empty level, its LUMO is a state of its box. The dipole is the whole cell's, and is positive where its positive end is on top. Numbers differ from state to state. Positions are those of the reacting atom, its ligands and their bonded neighbours, or of the atoms around a vacancy, with the vacuum along +z.", "each": [{"state": "the starting surface", "formula": "Zr₂₇F₁₀₈", "bonded_neighbours_Å": {"Zr17": "F112 1.88, F49 1.99, F70 2.06, F61 2.09, F73 2.10, F77 2.11"}, "bonds_that_tie_it_to_the_surface_Å": {"Zr17": [1.99, 2.06, 2.09, 2.1, 2.11]}, "bader_charges_e": {"Zr17": 2.89}, "gap_eV": {"r²SCAN+rVV10": 5.53, "HSE06-D3(BJ)": 7.02}, "band_edges_from_the_vacuum_eV": {"r²SCAN+rVV10": {"highest_filled": -10.1, "lowest_empty": -4.57}, "HSE06-D3(BJ)": {"highest_filled": -11.23, "lowest_empty": -4.21}}, "dipole_e_Å": 0.5, "positions_Å": "Zr17 1.14 2.70 14.74; F49 -0.49 1.56 14.67; F61 -0.09 4.36 14.44; F70 2.49 1.14 14.52; F73 2.74 4.02 14.41; F77 0.91 2.79 12.64; F112 1.22 2.90 16.60"}, {"state": "the surface with 2 CH₃ on its Zr atom and 2 F fewer", "formula": "Zr₂₇C₂H₆F₁₀₆", "other_starts_relaxed_by_dft_lie_higher_by_eV": [0.02, 0.16, 0.17], "bonded_neighbours_Å": {"Zr17": "F61 2.13, F73 2.15, F77 2.15, F70 2.23, C138 2.18, C134 2.20"}, "bonds_that_tie_it_to_the_surface_Å": {"Zr17": [2.13, 2.15, 2.15, 2.23]}, "ligands'_bonds_to_metal_atoms_Å": ["CH₃: C134–Zr17 2.20", "CH₃: C138–Zr17 2.18"], "rise_from_its_starting_place_Å": 0.13, "bader_charges_e": {"Zr17": 2.52, "C134": -0.46, "C138": -0.52, "sum over the ligands": -0.91}, "gap_eV": {"r²SCAN+rVV10": 2.53, "HSE06-D3(BJ)": 3.54}, "dipole_e_Å": 0.65}, {"state": "the surface with 3 CH₃ on its Zr atom and 3 F fewer", "formula": "Zr₂₇C₃H₉F₁₀₅", "other_starts_relaxed_by_dft_lie_higher_by_eV": [0.53, 0.56, 0.56], "bonded_neighbours_Å": {"Zr17": "F49 2.08, F69 2.15, F75 2.24, F117 2.48, C141 2.21, C133 2.21, C137 2.77"}, "bonds_that_tie_it_to_the_surface_Å": {"Zr17": [2.08, 2.15, 2.24, 2.48]}, "ligands'_bonds_to_metal_atoms_Å": ["CH₃: C133–Zr17 2.21", "CH₃: C137–Zr10 2.31, C137–Zr17 2.77", "CH₃: C141–Zr17 2.21"], "rise_from_its_starting_place_Å": 0.34, "bader_charges_e": {"Zr17": 2.51, "C133": -0.48, "C137": -0.52, "C141": -0.47, "sum over the ligands": -1.43}, "gap_eV": {"r²SCAN+rVV10": 2.37, "HSE06-D3(BJ)": 3.39}, "band_edges_from_the_vacuum_eV": {"r²SCAN+rVV10": {"highest_filled": -6.79, "lowest_empty": -4.43}, "HSE06-D3(BJ)": {"highest_filled": -7.44, "lowest_empty": -4.06}}, "dipole_e_Å": 0.61, "positions_Å": "Zr10 4.07 5.75 14.11; Zr17 1.06 1.81 15.07; F49 -0.94 1.28 14.82; F69 3.01 0.97 14.76; F75 0.63 2.45 12.97; F117 0.95 -0.47 14.12; C133 0.39 3.37 16.50; H134 -0.53 3.03 16.98; H135 1.14 3.56 17.27; H136 0.17 4.32 16.00; C137 2.89 3.85 14.67; H138 3.18 3.07 13.97; H139 1.89 4.26 14.49; H140 3.08 3.63 15.72; C141 1.19 0.50 16.85; H142 1.96 0.93 17.51; H143 0.25 0.47 17.41; H144 1.49 -0.52 16.60"}, {"state": "CH₄", "formula": "CH₄", "bonded_neighbours_Å": {"H1": "C2 1.09"}, "bader_charges_e": {"H1": -0.01, "C2": 0.02}}, {"state": "HF", "formula": "HF", "bonded_neighbours_Å": {"H1": "F2 0.92"}, "bader_charges_e": {"H1": 0.72, "F2": -0.72}}, {"state": "the surface without its Zr atom and 4 F", "formula": "Zr₂₆F₁₀₄", "other_starts_relaxed_by_dft_lie_higher_by_eV": [0.15, 0.15, 0.18, 0.33], "bonded_neighbours_Å": {"F58": "Zr11 1.89", "F73": "Zr9 2.07, Zr12 2.27", "F67": "Zr14 1.88", "F107": "Zr10 1.88", "Zr11": "F58 1.89, F71 2.02, F105 2.02, F70 2.05, F44 2.08, F59 2.09", "Zr10": "F107 1.88, F55 2.07, F75 2.08, F56 2.09, F57 2.11, F52 2.13, F110 2.28", "Zr5": "F113 1.87, F95 1.99, F102 2.05, F40 2.07, F38 2.07, F94 2.14", "Zr12": "8 F at 2.07 to 2.27"}, "gap_eV": {"r²SCAN+rVV10": 5.57, "HSE06-D3(BJ)": 7.06}, "dipole_e_Å": 0.59, "positions_Å": "Zr5 -2.68 0.66 13.76; Zr10 4.08 5.87 13.94; Zr11 -1.80 5.21 13.11; Zr12 3.36 3.15 10.77; F58 -1.34 3.99 14.48; F67 3.82 1.12 14.95; F73 1.38 3.25 11.87; F107 3.25 5.22 15.50"}, {"state": "ZrF(CH₃)₃", "formula": "ZrC₃H₉F", "bonded_neighbours_Å": {"Zr1": "F2 1.91, C3 2.22, C7 2.22, C11 2.22"}, "bader_charges_e": {"Zr1": 2.34, "F2": -0.71, "C3": -0.53, "C7": -0.53, "C11": -0.53}, "homo_lumo_gap_eV": {"r²SCAN+rVV10": 4.76, "HSE06-D3(BJ)": 5.77}, "positions_Å": "Zr1 9.02 8.45 8.95; F2 10.63 7.48 8.62; C3 7.30 7.06 9.21; H4 7.42 6.41 10.08; H5 6.38 7.64 9.35; H6 7.16 6.42 8.33; C7 9.18 9.67 10.79; H8 10.02 10.37 10.75; H9 8.27 10.25 10.93; H10 9.32 9.05 11.69; C11 8.55 9.82 7.27; H12 9.31 10.59 7.15; H13 8.45 9.29 6.32; H14 7.59 10.32 7.47"}, {"state": "ZrF₄", "formula": "ZrF₄", "bonded_neighbours_Å": {"Zr1": "F5 1.90, F3 1.90, F2 1.90, F4 1.90"}, "bader_charges_e": {"Zr1": 2.75, "F5": -0.69}}, {"state": "Al(CH₃)₃", "formula": "AlC₃H₉", "bonded_neighbours_Å": {"Al1": "C2 1.95, C10 1.95, C6 1.95"}, "bader_charges_e": {"Al1": 2.35, "C10": -0.75}}, {"state": "AlF(CH₃)₂", "formula": "AlC₂H₆F", "bonded_neighbours_Å": {"Al1": "F2 1.66, C3 1.94, C7 1.94"}, "bader_charges_e": {"Al1": 2.41, "F2": -0.89, "C7": -0.77}}]}, "run_times": ["r²SCAN+rVV10 relaxation in our DFT code, with the learned potential PET-MAD choosing the steps, 19 runs (130 to 144 atoms): 48 to 808 s each on 16 vCPUs (AMD EPYC, Intel Xeon).", "r²SCAN+rVV10 single point in our DFT code, with a search for lower electronic states, 19 runs (130 to 144 atoms): 89 to 444 s each on 16 vCPUs (AMD EPYC, Intel Xeon).", "search for low forms with the learned potential PET-MAD and D3(BJ), 9 runs (130 to 144 atoms): 1,819 to 4,166 s each on 16 vCPUs (AMD EPYC, Intel Xeon).", "search for low forms with the learned potential PET-MAD and D3(BJ) (135 atoms): 2,997 s on 32 vCPUs (AMD EPYC).", "rev-vdW-DF2 single point in our DFT code, with a search for lower electronic states, 5 runs (130 to 144 atoms): 48 to 290 s each on 16 vCPUs (AMD EPYC, Intel Xeon).", "RPBE single point in our DFT code, with a search for lower electronic states, 5 runs (130 to 144 atoms): 39 to 180 s each on 16 vCPUs (AMD EPYC, Intel Xeon).", "HSE06-D3(BJ) single point in our DFT code, with a search for lower electronic states, 3 runs (130 to 135 atoms): 20 to 23 s each on one H200.", "ωB97M-V single point in our DFT code, with a search for lower electronic states (135 atoms): 58 s on one H100.", "HSE06-D3(BJ) single point in our DFT code, with a search for lower electronic states, 2 runs (141 to 144 atoms): 909 to 1,806 s each on 16 vCPUs (AMD EPYC 9755, Intel Xeon).", "a run of our DFT code that needed more memory, 2 runs (141 to 144 atoms): 1,154 to 2,248 s each on 16 vCPUs (AMD EPYC 9755, Intel Xeon).", "ωB97M-V single point in our DFT code, with a search for lower electronic states, 2 runs (141 to 144 atoms): 1,156 to 2,990 s each on 32 vCPUs (AMD EPYC, AMD EPYC 9755).", "search for a molecule's low forms with the learned potential OrbMol-v2, 6 runs (2 to 14 atoms): 12 to 23 s each on 8 vCPUs (AMD EPYC, Intel Xeon).", "r²SCAN+rVV10 relaxation of a molecule in our DFT code, with the learned potential OrbMol-v2 choosing the steps, 6 runs (2 to 14 atoms): 12 to 39 s each on 16 vCPUs (AMD EPYC).", "r²SCAN+rVV10 single point of a molecule in our DFT code, with a search for lower electronic states, 6 runs (2 to 14 atoms): 32 to 111 s each on 8 vCPUs (AMD EPYC).", "rev-vdW-DF2 single point of a molecule in our DFT code, with a search for lower electronic states, 6 runs (2 to 14 atoms): 18 to 63 s each on 8 vCPUs (AMD EPYC).", "RPBE single point of a molecule in our DFT code, with a search for lower electronic states, 6 runs (2 to 14 atoms): 9 to 32 s each on 8 vCPUs (AMD EPYC).", "HSE06-D3(BJ) single point of a molecule in our DFT code, with a search for lower electronic states, 4 runs (2 to 13 atoms): 19 to 41 s each on 8 vCPUs (AMD EPYC).", "ωB97M-V single point of a molecule in our DFT code, with a search for lower electronic states, 2 runs (2 to 5 atoms): 66 to 72 s each on 8 vCPUs (AMD EPYC).", "ωB97M-V single point in our DFT code, with a search for lower electronic states, 2 runs (130 atoms): 57 to 63 s each on one H200.", "HSE06-D3(BJ) single point of a molecule in our DFT code, with a search for lower electronic states, 2 runs (5 to 14 atoms): 10 to 12 s each on one H200.", "ωB97M-V single point of a molecule in our DFT code, with a search for lower electronic states (14 atoms): 26 s on one H100.", "ωB97M-V single point of a molecule in our DFT code, with a search for lower electronic states, 3 runs (5 to 13 atoms): 14 to 19 s each on one H200.", "a run of our DFT code that needed more memory, 2 runs (10 to 13 atoms): 31 to 49 s each on 8 vCPUs (AMD EPYC).", "r²SCAN+rVV10 single point of the bulk crystal in our DFT code, with a search for lower electronic states (30 atoms): 18 s on 16 vCPUs (AMD EPYC).", "rev-vdW-DF2 single point of the bulk crystal in our DFT code, with a search for lower electronic states (30 atoms): 11 s on 16 vCPUs (AMD EPYC).", "RPBE single point of the bulk crystal in our DFT code, with a search for lower electronic states (30 atoms): 10 s on 16 vCPUs (AMD EPYC).", "HSE06-D3(BJ) single point of the bulk crystal in our DFT code, with a search for lower electronic states (30 atoms): 23 s on one H200.", "ωB97M-V single point of the bulk crystal in our DFT code, with a search for lower electronic states (30 atoms): 36 s on one H200."]}